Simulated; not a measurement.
{"formula": "K2Cd(SeO3)2", "space_group": "R-3m", "property": "point defect", "of": {"defect": "K vacancy"}, "method": {"name": "r²SCAN supercell at one k-point, searched from several starting structures in PBEsol, corrected for its size, and set against HSE06's band edges", "program": "VASP 6.6.1, with our DFT code for the band edges and the permittivity, and pydefect 0.10.1 for the correction"}, "notes": ["Charges from +1 to −1 were calculated, in a supercell of 66 atoms whose images lie 10.7 Å apart. There, at one mean-value k-point, away from Γ, VASP relaxed seven defect structures with PBEsol, and then, with r²SCAN, the best at each charge that the defect held. A relaxation stops, often at its first step in the second functional, once it is predicted to gain under 4 meV more in the first or 8 meV in the second, and that gain is counted. One that runs out of steps may have up to 50 meV left. The size correction (after Kumagai and Oba) uses a static permittivity of 5.0 to 10.4 by axis.", "The remaining notes are on the crystal's structure and ground state.", "The gap in r²SCAN is typically 20 to 30% too narrow, by our tests."], "caution": "Some of these results are doubtful; see the notes after them.", "structure": {"cell": {"a": 5.699, "c": 18.914}, "sites": [["K", "6c", 0, 0, 0.196], ["Cd", "3a", 0, 0, 0], ["Se", "6c", 0, 0, 0.3762], ["O", "18h", 0.1561, 0.8439, 0.5861]], "relaxed_in": "r²SCAN", "starting_structure": "a measured one from the Crystallography Open Database"}, "values": {"stable_charges": null, "transition_levels": null, "formation_energy_with_fermi_level_at_valence_band_top_eV": null, "formation_energy_with_fermi_level_in_mid_gap_eV": null}, "ground_state": {"method": "r²SCAN", "program": "our DFT code", "energy_above_hull_meV_per_atom": 0, "magnetic_order": "none"}, "notes_on_the_results": {"notes": ["The band edges are HSE06's, by our DFT code, 5.5 eV apart. Aligned by the mean electrostatic potential, HSE06's valence-band top lies 0.63 eV below r²SCAN's, and its conduction-band bottom 0.37 eV above r²SCAN's, whose gap is 4.46 eV with the supercell's settings. Unless it is said below, a deep level stays put while those edges move, so its depth changes by that edge's shift.", "The defect's levels aren't settled, since at a charge of +1 the whole cell rearranged. Started from the same rearrangement, the perfect supercell gains nothing that matters in PBEsol, so the rearrangement is the defect's own, and reaches too far for this cell.", "The study goes on without counting those runs of the defect, so none of the numbers below is settled. That leaves no calculated state at a charge of +1, though one there may be stable. It may lie far lower, so any formation energy below may be far too high, and any charge beyond those that were calculated is a guess. As the Fermi level rises through the gap, the defect's charge goes from 0 to −1. (0/−1) lies 0.80 eV above the valence-band top and 4.67 eV below the conduction-band bottom: its hole traps itself on a pair of O that were 2.64 Å apart. That comes from the closed shell's own orbital, counted from the band edge, which avoids the self-interaction that spreads such a carrier. This level moves with that edge, so HSE06's shift is no part of its depth.", "At a charge of −1, its 9 nearest O (at first 2.80 to 3.05 Å away) move about 0.1 Å outwards, and its nearest Se (at first 3.41 Å away) moves about 0.05 Å inwards. At a charge of 0 the defect has the trapped hole. It is shared by two O, which close from 2.64 to 2.35 Å and hold 45% and 40% of its orbital.", "Formation energy, not settled: −0.27 eV with the Fermi level in mid-gap (1.66 eV at the valence-band top and −3.01 eV at the conduction-band bottom), under the conditions of growth that favour the defect most, with a chemical potential, counted from the element at 0 K, of −3.24 eV for K, in equilibrium with O₂ gas at 1000 K and 1 bar, solid CdSeO₃ from the Materials Project and solid K₂Se₂O₅ from the Materials Project. Under the conditions that favour it least, it costs 0.85 eV more. Where the energy is below zero, the defect would form until it had moved the Fermi level.", "At a charge of 0 the defect can capture an electron from the conduction-band bottom, which frees 4.67 eV. Its luminescence isn't settled, since its levels aren't, so these numbers are only for information. The atoms then move, by 3.7 amu^½ Å in mass-weighted distance, and give 1.22 eV to phonons, so the emission peaks at 3.44 eV. Of that relaxation, 0.41 eV is the correction for the cell's size, mostly for the ions' polarisation beyond it. The motion and its forces are only those within the cell. By the forces that set off that motion, the phonons' mean energy is 53 meV, and so the Huang–Rhys factor is 23. That makes the band 0.60 eV wide at half its height in the cold, and 0.68 eV at 300 K. The two states' parabolas cross 2.4 eV up, which is the classical barrier to capture without light. Any error in HSE06's gap passes into these energies.", "At a charge of +1 at least one starting structure didn't settle, or rearranged the whole cell, and is left out.", "These further numbers aren't settled. A state at a charge of +1 isn't counted, since the whole cell rearranged. If it is counted, then by r²SCAN's own states, at +1 and −1, without the trapped one, the uncounted state at a charge of +1 misses being stable by 0.42 eV."], "on_the_method": {"known_error": "This sort of defect wasn't checked systematically, but donors' levels deeper than 0.1 eV were 0.4 eV from measured ones on average, and anion vacancies' 0.6 eV; formation energies were 0.5 eV off for Schottky and Frenkel pairs, nearly all in halides, and a like calculation of neutral oxygen vacancies was 0.8 eV off."}}, "run_times": {"this_property": ["Our DFT code, r²SCAN single point (11 atoms, 4×4×4 k-mesh): 6 s on 4 vCPUs (Intel Xeon).", "Our DFT code, HSE06 single point with band energies (11 atoms, 36 k-points, bands at 3 k-points): 32 s on 16 vCPUs (Intel Xeon).", "Our DFT code, r²SCAN single point with band energies (11 atoms, 100 k-points, bands at 4 k-points): 9 s on 4 vCPUs (Intel Xeon).", "Our DFT code, r²SCAN DFPT Γ-point phonons, permittivity and Born charges with their ground state (11 atoms, 4×4×4 k-mesh, further k-points of its own for the field's response): 27 s on 16 vCPUs (Intel Xeon).", "pydefect, finite-size charge corrections, 15 runs: 2 to 3 s each on 4 vCPUs (Intel Xeon), summing to 32 s.", "Its runs, timed or not, include those on the perfect crystal, and any on an element, but not those behind its hull of competing phases."]}}